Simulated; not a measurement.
{"formula": "BiNbO4", "space_group": "P-1", "property": "point defect", "of": {"defect": "Bi vacancy", "site": ["Bi", "2i", 0.2169, 0.1667, 0.1264]}, "method": {"name": "HSE06 supercell at one k-point, with the atoms held where r²SCAN left them after a search in PBEsol, and corrected for its size", "program": "VASP 6.6.1, with our DFT code for the band gap and the permittivities, and pydefect 0.10.1 for the correction", "known_error": "This sort of defect wasn't checked systematically, but donors' levels deeper than 0.1 eV were 0.3 eV from measured ones on average, and anion vacancies' 0.5 eV."}, "notes": ["At a charge of −1 or above, the vacancy's holes can bond the anions around it in many ways. So further starting structures brought those anions together, or moved one towards the empty site. The most promising new structures, if any, were also relaxed in r²SCAN, and count where it finds them clearly lower. A still lower one isn't ruled out.", "Each charge's spin was chosen at a k-point that splits degenerate levels, and in PBEsol unless another came close there, so a higher one may be the true one. Only the nearest neighbours are listed, so longer bonds may be left out.", "In such a compound of Bi and Nb, HSE06's gap may be too wide as well as too narrow, and the levels' depths err with it.", "The remaining notes are on the crystal's structure and ground state.", "A real form can lie above another if it is made at high pressure or temperature. DFT can also misrank two forms, as r²SCAN puts rutile above anatase, and hcp Co above bcc.", "With spin–orbit coupling a gap in r²SCAN is usually too narrow, so it needn't be nearer the real one than the gap without."], "caution": "Some of these results are doubtful; see the notes after them.", "values": {"host_band_gap_eV": 3.84, "stable_charges": null, "transition_levels": [{"charges": "+2/+1", "above_valence_band_eV": null, "below_conduction_band_eV": null}, {"charges": "+1/-3", "above_valence_band_eV": null, "below_conduction_band_eV": null}]}, "structure": {"cell": {"a": 5.543, "b": 7.651, "c": 7.973, "alpha": 77.79, "beta": 89.74, "gamma": 92.86}, "sites": [["Bi", "2i", 0.2169, 0.1667, 0.1264], ["Bi", "2i", 0.2651, 0.1219, 0.6282], ["Nb", "2i", 0.255, 0.6747, 0.1779], ["Nb", "2i", 0.2768, 0.6554, 0.6783], ["O", "2i", 0.0386, 0.8442, 0.6472], ["O", "2i", 0.0626, 0.4534, 0.7177], ["O", "2i", 0.0586, 0.894, 0.1765], ["O", "2i", 0.2011, 0.6704, 0.9515], ["O", "2i", 0.3434, 0.6808, 0.4472], ["O", "2i", 0.4209, 0.448, 0.2286], ["O", "2i", 0.4599, 0.1701, 0.8612], ["O", "2i", 0.4943, 0.104, 0.3219]], "relaxed_in": "r²SCAN", "starting_structure": "a measured one from the Crystallography Open Database"}, "ground_state": {"method": "r²SCAN", "program": "our DFT code", "energy_above_hull_meV_per_atom": 8, "magnetic_order": "none"}, "notes_on_the_results": {"notes": ["Charges from +3 to −3 were calculated, in a supercell of 72 atoms whose images lie 9.7 Å apart. There, at one mean-value k-point, away from Γ, VASP relaxed 48 defect structures with PBEsol, and then, with r²SCAN, the best at each charge that the defect held. A relaxation stops, often at its first step in the second functional, once it is predicted to gain under 4 meV more in the first or 8 meV in the second, and that gain is counted. One that runs out of steps may have up to 50 meV left. The size correction (after Kumagai and Oba) uses a static permittivity of 23 to 68 by axis. Of two sites it is on the one that is lowest at a charge of −3, by 0.09 eV in PBEsol. Its other charges were started only there, and on another site its levels may differ.", "VASP then ran HSE06 on six of the defect's structures and on the perfect cell, with the atoms held. Those are the states that were stable in r²SCAN or might become so, and the hybrid hasn't tested any other charge. The valence-band top is the perfect cell's highest level, moved by r²SCAN's step from its k-point to the true top, and the gap of 3.8 eV is HSE06's by our DFT code. These values leave out spin–orbit coupling, which narrows the ground state's gap by 0.11 eV.", "As the Fermi level rises through the gap, the defect's charge seems to go from +2 to +1, then −3. (+2/+1) isn't settled, and came out 0.36 eV above the valence-band top and 3.48 eV below the conduction-band bottom. (+1/−3) isn't settled: at a charge of −1, a further hole may well be held like the one before it, but this method can't show by how much. The charge of +1 may not be stable at all, since the state at a charge of −1 may lie lower.", "Counting from the valence-band top, the study from r²SCAN's energies, in the same gap, has (+2/+1) at 0.30 eV; (+1/−3) unsettled at 1.03 eV.", "At a charge of −3, its 4 nearest O (at first 2.18 to 2.50 Å away) move about 0.15 Å outwards. At a charge of +1, with two unpaired electrons and 95% of the atoms' spin on two O, one O atom nearby moves 2.1 Å, into the empty site, and then has 1 O at 1.23 Å. At a charge of +2, with one unpaired electron and 77% of the atoms' spin on two O, one O atom nearby moves 2.1 Å, into the empty site, and then has 2 O at 1.35 to 1.38 Å.", "At a charge of +1, HSE06 leaves a force of 2.0 eV/Å, net of any in the perfect cell, on an atom, so that state might gain up to some tenths of an eV by relaxing.", "These further numbers aren't settled. By HSE06's own states, at +3, +2, +1, 0, −2 and −3, (+1/−3) lies 1.14 eV above the valence-band top.", "The remaining notes are on the crystal's structure and ground state.", "The crystal lies 8 meV per atom above another structure of this formula, a measured one (COD 1532718) in space group Pnna.", "Without spin–orbit coupling, a wide gap in r²SCAN of an oxide of Bi is typically within about 10% of the measured edge of absorption."]}, "run_times": {"this_property": ["Our DFT code, r²SCAN single point (24 atoms, 30 k-points): 16 s on 4 vCPUs (AMD EPYC).", "Our DFT code, HSE06 single point with band energies (24 atoms, 18 k-points, bands at 1 k-point): 85 s on 16 vCPUs (AMD EPYC).", "Our DFT code, r²SCAN single point with band energies (24 atoms, 64 k-points, bands at 4 k-points): 11 s on 16 vCPUs (AMD EPYC).", "Our DFT code, r²SCAN DFPT Γ-point phonons, permittivity and Born charges with their ground state (24 atoms, 30 k-points, further k-points of its own for the field's response): 92 s on 16 vCPUs (AMD EPYC).", "pydefect, finite-size charge corrections, 68 runs: 2 to 4 s each on 4 vCPUs, summing to 2.6 min.", "Its runs, timed or not, include those on the perfect crystal, and the semilocal search for the defect's structures."]}}